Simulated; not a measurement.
{"formula": "SrHfWO6", "space_group": "P-31c", "property": "band gap", "method": {"name": "HSE06, without phonons or spin–orbit coupling, but for the values that name the coupling", "program": "dft"}, "notes": ["The change that spin–orbit coupling makes to the gap is from HSE06 made self-consistent with it."], "values": {"band_gap_eV": 5.03, "gap_type": "indirect", "valence_top_at": "M", "conduction_bottom_at": "Γ", "least_direct_gap_eV": 5.11, "least_direct_gap_at": "Γ", "band_gap_with_spin_orbit_eV": 4.95, "least_direct_gap_with_spin_orbit_eV": 5.0}, "structure": {"cell": {"a": 5.354, "c": 10.536}, "sites": [["Sr", "2b", 0, 0, 0], ["Hf", "2c", "1/3", "2/3", 0.25], ["W", "2d", "2/3", "1/3", 0.25], ["O", "12i", 0.021, 0.3894, 0.6467]], "relaxed_in": "r²SCAN", "starting_structure": "a calculated one from the Alexandria database"}, "ground_state": {"method": "r²SCAN", "program": "dft", "energy_above_hull_meV_per_atom": 101, "band_gap_eV": 3.92, "band_gap_with_spin_orbit_eV": 3.84, "magnetic_order": "none"}, "notes_on_the_results": {"on_the_method": {"known_error": "In our tests on 35 oxides of early transition metals to which it gave over 4 eV, HSE06's gap was always wider than the measured one, mostly an edge of absorption, by 1.0 eV on average."}}, "run_times": {"this_property": ["HSE06 single point (18 atoms, 32 k-points): 16 s on 16 vCPUs (AMD EPYC).", "HSE06 single point with band energies (18 atoms, 18 k-points, bands at 1 k-point): 16 s on 16 vCPUs (AMD EPYC).", "HSE06+SOC single point with band energies (18 atoms, 18 k-points, bands at 1 k-point): 96 s on 32 vCPUs (AMD EPYC).", "Together these used 60 vCPU-minutes."]}}